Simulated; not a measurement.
{"formula": "FrTl4Br5", "space_group": "Immm", "property": "electric field gradients and quadrupole couplings", "method": {"name": "r²SCAN+rVV10", "program": "dft", "known_error": "In our tests on 74 crystals, 83 quadrupole couplings of various elements lay typically 10% from the measured ones, and within 25% four times in five, though small ones can be far off."}, "notes": ["The gradients are for atoms at rest. Vzz is the tensor's principal value of largest size. A coupling is the size of eQVzz/h, for the isotope's tabulated quadrupole moment Q (Stone, IAEA, INDC(NDS)-0833, 2021). A site's number counts its element's sites in the structure's order.", "Spin–orbit coupling is left out, which can move the gradients at and beside Tl. In our tests it moved some heavy elements' by next to nothing, and Bi's in Bi₂Se₃ by over half.", "The remaining notes are on the crystal's structure and ground state.", "Nearly all the compounds of Fr from which the hull is built are copies of like elements' compounds, so a missing competing phase is likelier than usual.", "Without spin–orbit coupling, the gap in r²SCAN+rVV10 of a halide of Tl or Pb is typically about 10% too narrow.", "With spin–orbit coupling a gap in r²SCAN+rVV10 is usually too narrow, so it needn't be nearer the real one than the gap without."], "caution": "Some of these results are doubtful; see the notes after them.", "structure": {"cell": {"a": 4.734, "b": 6.795, "c": 23.975}, "sites": [["Fr", "2a", 0, 0, 0], ["Tl", "4i", 0, 0, 0.2072], ["Tl", "4i", 0, 0, 0.3985], ["Br", "2d", 0.5, 0, 0.5], ["Br", "4j", 0.5, 0, 0.1144], ["Br", "4j", 0.5, 0, 0.3055]], "relaxed_in": "r²SCAN+rVV10", "starting_structure": "a guess, made by putting other elements into another crystal's structure, with its cell estimated from like compounds, by learned potentials and a fit to DFT's volumes"}, "values": {"sites": {"Fr": {"Vzz_1e21_V_per_m2": 16.8, "asymmetry": 0.84}, "Tl1": {"Vzz_1e21_V_per_m2": 5.02, "asymmetry": 0.25}, "Tl2": {"Vzz_1e21_V_per_m2": 3.9, "asymmetry": 0.18}, "Br1": {"Vzz_1e21_V_per_m2": -8.53, "asymmetry": 0.05, "Vzz_axis": "along b (towards a neighbouring Fr)", "isotope": "79Br", "quadrupole_coupling_size_MHz": 63.7, "highest_NQR_line_MHz": 31.9}, "Br2": {"Vzz_1e21_V_per_m2": 3.12, "asymmetry": 0.06, "Vzz_axis": "along b (towards a neighbouring Tl)", "isotope": "79Br", "quadrupole_coupling_size_MHz": 23.3, "highest_NQR_line_MHz": 11.6}, "Br3": {"Vzz_1e21_V_per_m2": 0.74, "asymmetry": 0.19, "Vzz_axis": "along a", "isotope": "79Br", "quadrupole_coupling_size_MHz": 5.56, "highest_NQR_line_MHz": 2.8}}}, "ground_state": {"method": "r²SCAN+rVV10", "program": "dft", "energy_above_hull_meV_per_atom": 52, "magnetic_order": "none"}, "notes_on_the_results": {"notes": ["By Löwdin's projections, Br1's p orbital along the axis of Vzz holds 1.92 electrons, and the two across it 1.81 each on average; Br2's p orbital along the axis of Vzz holds 1.80 electrons, and the two across it 1.84 each on average; Br3's p orbital along the axis of Vzz holds 1.78 electrons, and the two across it 1.80 each on average. These counts move charge from anions to cations, so they compare only between sites with like neighbours, and to about 0.03 electron. In our tests an imbalance of under 0.2 electron followed the gradient poorly.", "We haven't compared a gradient at Fr, Tl1 and Tl2 with measurement, so the known error doesn't cover it.", "Where the asymmetry is near 1, Vzz's sign and axis say little."]}, "run_times": {"this_property": ["r²SCAN+rVV10 single point with electric field gradients (10 atoms, 96 k-points): 61 s on 4 vCPUs (Intel Xeon).", "r²SCAN+rVV10 single point (10 atoms, 96 k-points): 76 s on 4 vCPUs (Intel Xeon).", "Together these used 9.1 vCPU-minutes."]}}